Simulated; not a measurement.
{"formula": "CoNiCuGe2", "space_group": "Pmma", "property": "electric field gradients and quadrupole couplings", "method": {"name": "r²SCAN", "program": "our DFT code", "known_error": "In our tests on 74 crystals, none a known magnet or with a U, 83 quadrupole couplings lay typically 10% from the measured ones, but small ones can be far off, and in four salts with nearly degenerate d orbitals Fe's Mössbauer splittings were mostly 1.6 to 3 times too large."}, "notes": ["The gradients are for atoms at rest. Vzz is the tensor's principal value of largest size. A coupling is the size of eQVzz/h, for the isotope's tabulated quadrupole moment Q (Stone, IAEA, INDC(NDS)-0833, 2021). A site's number counts its element's sites in the structure's order.", "The gradient at Ni is less sure than the known error says. In our repeats of gradients over 0.3 × 10²¹ V/m² that passed our other checks, our DFT code's and VASP's sizes differed by over a quarter at 17 of 48 sites of Ni and 12 of 44 of Ir, against 4% of all others.", "The gradients are those of the magnetic state, whose order, uneven filling of the orbitals or slight distortion can give a site a gradient or an asymmetry that the structure's symmetry forbids. Where it makes a site's atoms differ, the largest is given. An NQR line leaves out the hyperfine field of that order, which would split it.", "The remaining notes are on the crystal's structure and ground state.", "r²SCAN puts the magnetic metals Cr, Fe and Co too low in energy beside many of their compounds, so one that has been made can seem unstable, most of all where that element is among its competing phases."], "caution": "Some of these results are doubtful; see the notes after them.", "values": {"sites": {"Co": {"Vzz_1e21_V_per_m2": -1.21, "asymmetry": 0.31, "isotope": "59Co", "quadrupole_coupling_size_MHz": 12.3, "highest_NQR_line_MHz": 2.61}, "Ni": {"Vzz_1e21_V_per_m2": -1.01, "asymmetry": 0.86, "isotope": "61Ni", "quadrupole_coupling_size_MHz": 3.96, "highest_NQR_line_MHz": 2.22}, "Cu": {"Vzz_1e21_V_per_m2": 3.94, "asymmetry": 0.4, "Vzz_axis": "at 74° to its shortest bond (to Cu)", "isotope": "63Cu", "quadrupole_coupling_size_MHz": 21.0, "highest_NQR_line_MHz": 10.8}, "Ge1": {"Vzz_1e21_V_per_m2": 11.5, "asymmetry": 0.73, "isotope": "73Ge", "quadrupole_coupling_size_MHz": 54.5, "highest_NQR_line_MHz": 8.68}, "Ge2": {"Vzz_1e21_V_per_m2": -13.9, "asymmetry": 0.04, "isotope": "73Ge", "quadrupole_coupling_size_MHz": 65.9, "highest_NQR_line_MHz": 11.0}}}, "structure": {"cell": {"a": 5.001, "b": 3.825, "c": 6.65}, "sites": [["Co", "2a", 0, 0, 0], ["Ni", "2e", 0.25, 0, 0.3355], ["Cu", "2d", 0, 0.5, 0.5], ["Ge", "2e", 0.25, 0, 0.6927], ["Ge", "2f", 0.25, 0.5, 0.1163]], "relaxed_in": "r²SCAN", "starting_structure": "a calculated one, made by putting other elements into a structure from the Materials Project or the Crystallography Open Database and relaxing it with the learned potential PET-OMat"}, "ground_state": {"method": "r²SCAN", "program": "our DFT code", "energy_above_hull_meV_per_atom": 24, "magnetic_order": "antiferromagnetic"}, "notes_on_the_results": {"notes": ["By Löwdin's projections, Cu's d orbitals hold 9.72 electrons, and dxy + dx²−y² − (dxz + dyz)/2 − dz² is −0.01, with z along the axis of Vzz. These counts move charge from anions to cations, so they compare only between sites with like neighbours, and to about 0.03 electron. A positive imbalance makes Vzz more positive, but uneven p orbitals, which aren't counted, often outweigh it.", "At Co, Ni, Ge1 and Ge2, a coarser mesh of k-points may change the gradient by up to a quarter, or by 0.04 × 10²¹ V/m² where it is small.", "Where the asymmetry is near 1, Vzz's sign and axis say little.", "The remaining notes are on the crystal's structure and ground state.", "DFT often gives a metal weak moments that the real one lacks, so this one's may not be real."]}, "run_times": {"this_property": ["Our DFT code, r²SCAN single point with electric field gradients, 2 runs (20 atoms, spin-polarised): 59 s (360 k-points) and 84 s (800 k-points) on 16 vCPUs (AMD EPYC).", "Our DFT code, r²SCAN single point (20 atoms, 360 k-points, spin-polarised): 73 s on 16 vCPUs (AMD EPYC).", "Together these used 58 vCPU-minutes."]}}